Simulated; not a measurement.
{"formula": "Sr2Cu12Zn5", "space_group": "R-3m", "property": "optical response and colour of a metal", "method": {"name": "r²SCAN", "program": "dft", "known_error": "In our tests on 21 metals, its reflectance near 633 nm missed the measured one by 4 percentage points in the median, but by 19 to 28 in copper, TiN and AuAl₂, and in an earlier test by 38 in VN."}, "notes": ["The spectrum is that of independent particles, without local fields or spin–orbit coupling. The free electrons' damping isn't calculated, but taken as 0.1 eV. The transitions between bands are smeared by 0.1 eV, and their lifetimes, which would smooth peaks and dips, are left out.", "A reflectance is a flat surface's at normal incidence, and the colour is that of its mirror reflection in daylight. They and ε are means over polarisations. The film is free-standing and has that mean ε, and the sunlight is AM1.5G. The sphere is far smaller than the wavelength, and a value for a range is a mean over photon energy.", "r²SCAN puts the filled d bands of Cu too high, so any transitions from them begin too low, in a true metal by some tenths of an eV.", "The lowest plasmon is taken as the first energy at which ε₁ rises through zero with an ε₂ under 2, or under 5 if that zero is sharp. The strongest peak of energy loss can lie far higher. Over 8 eV ε₁ often grazes zero, so the plasmon can be many eV wide, and another zero could have counted. Its energy hasn't been tested against measurement."], "values": {"unscreened_plasma_energy_of_free_electrons_eV": 5.11, "least_unscreened_plasma_energy_over_polarisations_eV": 4.85, "polarisation_of_plasmon_and_onset": "along c", "lowest_plasmon_eV": 11.17, "interband_onset_eV": null, "reflectance_percent": {"450 nm": 63, "550 nm": 72, "633 nm": 81, "650 nm": 82}, "permittivity_at_633_nm": {"ε1": -17, "ε2": 8.7}, "interband_ε2": {"0.5 eV": 136, "0.75 eV": 76, "1 eV": 41, "1.25 eV": 29, "1.5 eV": 18, "2 eV": 8.1, "3 eV": 6.8, "5 eV": 4.4}, "plasmonic_quality_−ε1/ε2_at_633_nm": 1.9, "colour_CIELAB": {"L*": 88, "a*": 3, "b*": 8, "C*": 9}, "sunlight_absorbed_by_an_opaque_piece_percent": 21, "daylight_through_a_10_nm_film_percent": 37, "width_of_hyperbolic_range_eV": 0.0, "absorption_of_a_small_sphere_in_water_um2_per_um3": {"400 to 700 nm": 23, "700 to 1350 nm": 2.1}, "mean_interband_ε2_from_800_to_2500_nm": 53}, "structure": {"cell": {"a": 8.753, "c": 12.673}, "sites": [["Sr", "6c", 0, 0, 0.3509], ["Cu", "18f", 0.2909, 0, 0], ["Cu", "18h", 0.1623, 0.8377, 0.1763], ["Zn", "6c", 0, 0, 0.0974], ["Zn", "9d", 0.5, 0, 0.5]], "relaxed_in": "r²SCAN", "starting_structure": "a calculated one from the Alexandria database"}, "ground_state": {"method": "r²SCAN", "program": "dft", "energy_above_hull_meV_per_atom": 48, "magnetic_order": "none"}, "notes_on_the_results": {"notes": ["The free electrons' plasma energy is 5.11 eV (4.8 across c and 5.6 along c). The plasmon is given for light polarised along c, where the crystal conducts best. With the transitions between bands, the lowest plasmon lies at 11.17 eV, where that polarisation's ε₁ rises through zero and ε₂, with the free electrons' part, is 1.3.", "For light polarised along c, the ε₂ of the transitions between bands is already over 1 at 0.3 eV, the lowest energy that is looked at, so no onset is given. A clear window, in which it stays under 1 just above the plasmon, is looked for only where the plasmon lies under 5 eV.", "At 633 nm, depending on the polarisation, it reflects 79% across c and 85% along c, a contrast of 6 points.", "The absorption of a small sphere of it in water has no strong, clear peak between 0.5 and 5 eV, but rises to 107 μm² per μm³ by 5 eV. The sphere's plasmon needs ε₁ near −3.5 and a small ε₂."]}, "run_times": {"this_property": ["r²SCAN single point with independent-particle optics (19 atoms, 200 k-points, 251 bands, k·p interpolation between the k-points): 5.8 min on 4 vCPUs (Intel Xeon)."]}}